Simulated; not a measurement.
{"formula": "YIn2GaI6", "space_group": "R3", "property": "Bader charges", "method": {"name": "r²SCAN+rVV10, with Bader's analysis of the density", "program": "our DFT code", "known_error": "In our tests on over 100 crystals, our DFT code's and VASP's mean charges of an element differed by 0.01 e in the median, and by about 0.3 e at most, in perchlorates, where our DFT code's match a calculation with all the electrons."}, "notes": ["A Bader charge is not an oxidation state: in a salt it's usually smaller, and in an alloy it also counts how the atoms share the space.", "Our own script averages the atoms' charges, and gives any maximum of the density on a bond between two like atoms of a non-metal or metalloid to those atoms.", "The values leave out spin–orbit coupling.", "The remaining notes are on the crystal's structure and ground state.", "The gap of a halide in r²SCAN+rVV10 is typically 25 to 35% too narrow, by our tests."], "structure": {"cell": {"a": 8.429, "c": 20.549}, "sites": [["Y", "3a", 0, 0, 0], ["In", "3a", 0, 0, 0.211], ["In", "3a", 0, 0, 0.6974], ["Ga", "3a", 0, 0, 0.4931], ["I", "9b", 0.0299, 0.6303, 0.7561], ["I", "9b", 0.0699, 0.3409, 0.5871]], "relaxed_in": "r²SCAN+rVV10", "starting_structure": "a calculated one from the Alexandria database"}, "values": {"mean_charges_e": {"Y": 1.96, "In": 0.67, "Ga": 0.59, "I": -0.65}, "mean_basin_volumes_Å3": {"Y": 16.0, "In": 34.5, "Ga": 23.9, "I": 51.3}}, "ground_state": {"method": "r²SCAN+rVV10", "program": "our DFT code", "energy_above_hull_meV_per_atom": 81, "magnetic_order": "none"}, "run_times": {"this_property": ["Our DFT code, r²SCAN+rVV10 single point with Bader charges (10 atoms, 98 k-points): 41 s on 4 vCPUs (Intel Xeon)."]}}